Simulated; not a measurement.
{"formula": "Rb2NbF7", "space_group": "C2/c", "property": "band gap", "method": {"name": "HSE06, without phonons or spin–orbit coupling, but for the values that name the coupling", "program": "dft", "known_error": "We have no test on such crystals, and in our tests on other compounds of early transition metals HSE06 was usually wider than the measured gap, mostly an edge of absorption, by 0.4 to 1.0 eV."}, "notes": ["HSE06's band edges were sought on its k-mesh, at points where the ground state's bands lie at or near their edges, and where its own levels pointed to a narrower gap. So a place that symmetry doesn't fix is usually taken from those bands, and is only rough.", "Coordinates of k are in the reciprocal axes of the conventional cell."], "caution": "The crystal's structure or ground state is in some doubt; see the notes after the results.", "structure": {"cell": {"a": 14.146, "b": 6.892, "c": 9.23, "beta": 130.41}, "sites": [["Rb", "8f", 0.1756, 0.0403, 0.2545], ["Nb", "4e", 0, 0.5737, 0.25], ["F", "4e", 0, 0.8673, 0.25], ["F", "8f", 0.077, 0.3612, 0.0106], ["F", "8f", 0.106, 0.3456, 0.3897], ["F", "8f", 0.153, 0.3621, 0.7987]], "relaxed_in": "r²SCAN", "starting_structure": "a calculated one from the Alexandria database"}, "values": {"band_gap_eV": 6.86, "gap_type": "indirect, but nearly direct", "valence_top_at": "near k = (0, 0.33, 0)", "conduction_bottom_at": "near k = (0, 0.61, 0)", "least_direct_gap_eV": 6.87, "least_direct_gap_at": "near k = (0, 0.54, 0)", "band_gap_with_spin_orbit_eV": 6.85}, "ground_state": {"method": "r²SCAN", "program": "dft", "energy_above_hull_meV_per_atom": 25, "band_gap_eV": 5.35, "magnetic_order": "none"}, "notes_on_the_results": {"notes": ["At their nearest, the two edges' k-points lie 0.25 Å⁻¹ apart.", "The gap with spin–orbit coupling is HSE06's, less the 0.01 eV that the coupling takes from the gap in r²SCAN on this structure.", "The remaining notes are on the crystal's structure and ground state.", "The crystal's relaxation moved far from the starting structure.", "The crystal lies 25 meV per atom above another structure of this formula, one built by analogy with a form of K₂NbF₇, in space group P2_1/c."]}, "run_times": {"this_property": ["HSE06 single point with band energies (20 atoms, 18 k-points, bands at 7 k-points): 21 s on 16 vCPUs (AMD EPYC).", "r²SCAN+SOC single point with band energies (20 atoms, 36 k-points, with a search for the band edges over many further k-points): 18 s on 16 vCPUs (AMD EPYC).", "Together these used 10 vCPU-minutes.", "Of these, the runs added for a study of the band edges with spin–orbit coupling (methods run: r²SCAN+SOC) used 4.8 vCPU-minutes.", "A calculation may also rest on runs that weren't added for it."]}}